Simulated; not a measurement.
{"formula": "Sc3CoSb2", "space_group": "Pnma", "property": "relaxed structure and formation energy", "method": {"name": "r²SCAN", "program": "dft", "known_error": "On magnetic metals in our tests, it missed measured formation enthalpies by 0.08 eV per atom and volumes by 2% on average. Its competing phases and elements may have used any of our builds. Put on one zero, their energies agreed within 0.13 meV per atom in nine of ten, but about one magnetic run in fifty ended in another state."}, "notes": ["A learned potential took the relaxation's first steps, and DFT finished it. No distortion of lower symmetry was looked for, except any that an order of spins or orbitals brings, so the crystal may be unstable against one.", "The values with spin–orbit coupling rest on a further run, with no atom moved and the spins started along c. All the others leave it out.", "The hull is built from a list of measured and predicted phases of these elements, in the same method. Most of those were relaxed by a learned potential and then loosely by DFT, which in a few left the potential's cell as it was.", "In our tests the cohesive energies of 22 transition metals missed by 0.4 eV per atom on average, and a compound carries its elements' errors in proportion.", "The states at the Fermi level are averaged over about 0.1 eV.", "A label such as Sc1 counts that element's sites, in the structure's order.", "The formation energy is relative to hcp Sc (ferromagnetic in r²SCAN, unlike the real metal; the moments lower that metal by about 40 meV per Sc atom), ferromagnetic fcc Co (lower in r²SCAN than its usual form) and rhombohedral Sb.", "Our list of phases has no other structure of this formula, so none was compared.", "r²SCAN puts the magnetic metals Cr, Fe and Co too low in energy beside many of their compounds, so one that has been made can seem unstable, most of all where that element is among its competing phases. In our tests, the formation energies of CoSb, Co₂P, Zr₂Co, HfCo₂, FeGe, FeSi and Cr₃Si lay about 0.1 to 0.2 eV per atom above measured ones, but those of Pt's alloys with Cr or Fe (CrPt₃, FePt, FePt₃ and Fe₃Pt) lay about as far below."], "caution": "Some of these results are doubtful; see the notes after them.", "values": {"formation_energy_eV_per_atom": -0.805, "energy_above_hull_meV_per_atom": 55, "cohesive_energy_eV_per_atom": 4.46, "band_gap_eV": 0.0, "states_at_fermi_level_per_eV_per_atom": 0.45, "unenhanced_sommerfeld_coefficient_mJ_per_K2_per_mol_of_atoms": 1.06, "density_g_per_cm3": 5.69, "volume_Å3_per_atom": 21.28, "magnetic_order": "antiferromagnetic", "kind_of_order_is_decided_in_this_method": true, "net_moment_μB_per_formula_unit": 0.0, "formation_energy_with_spin_orbit_eV_per_atom": -0.804, "band_gap_with_spin_orbit_eV": 0.0, "states_at_fermi_level_with_spin_orbit_per_eV_per_atom": 0.45, "dimensions_of_bonding": 3, "is_polar": false, "nearest_neighbours_Å": {"Co–Sb": 2.55, "Sc–Co": 2.61, "Sc–Sb": 2.9}, "neighbours": {"Sc1": "1 Co at 2.61 Å, 5 Sb (2 at 2.93, 2 at 2.95 and 1 at 3.10 Å) and 5 Sc (2 at 3.54, 1 at 3.71 and 2 at 3.72 Å)", "Sc2": "2 Co at 2.64 Å (103° apart), 5 Sb at 2.90 to 3.38 Å and 5 Sc (1 at 3.27, 2 at 3.54 and 2 at 3.64 Å)", "Sc3": "5 Sb (3 at 2.95 and 2 at 3.04 Å), 3 Co at 2.98 Å and 6 Sc at 3.27 to 3.71 Å", "Co": "3 Sb at 2.55 Å and 6 Sc (1 at 2.61, 2 at 2.64 and 3 at 2.98 Å)", "Sb1": "1 Co at 2.55 Å and 8 Sc at 2.93 to 3.38 Å", "Sb2": "2 Co at 2.55 Å (108° apart) and 7 Sc (1 at 2.90, 1 at 2.91 and 5 at 2.95 Å)"}, "lowest_mixture_of_other_formulas": [{"formula": "ScSb", "space_group": "Fm-3m", "share_of_atoms": 0.417, "formation_energy_eV_per_atom": -1.121, "structure_is_from": "the Materials Project"}, {"formula": "Sc5Sb3", "space_group": "Pnma", "share_of_atoms": 0.333, "formation_energy_eV_per_atom": -0.973, "structure_is_from": "the Materials Project"}, {"formula": "ScCo2", "space_group": "Fd-3m", "share_of_atoms": 0.25, "formation_energy_eV_per_atom": -0.275, "structure_is_from": "the Materials Project"}], "energy_above_that_mixture_meV_per_atom": 55}, "structure": {"cell": {"a": 11.217, "b": 4.118, "c": 11.06}, "sites": [["Sc", "4c", 0.0606, 0.25, 0.1257], ["Sc", "4c", 0.2392, 0.25, 0.7885], ["Sc", "4c", 0.382, 0.25, 0.0465], ["Co", "4c", 0.1279, 0.25, 0.3519], ["Sb", "4c", 0.3093, 0.25, 0.4913], ["Sb", "4c", 0.4981, 0.25, 0.8068]], "relaxed_in": "r²SCAN", "before_relaxation": {"source": "a calculated one from the Alexandria database", "space_group": "Pnma", "cell": {"a": 11.258, "b": 4.139, "c": 11.01}, "sites": [["Sc", "4c", 0.0584, 0.25, 0.1245], ["Sc", "4c", 0.2403, 0.25, 0.7898], ["Sc", "4c", 0.3822, 0.25, 0.0476], ["Co", "4c", 0.126, 0.25, 0.3528], ["Sb", "4c", 0.308, 0.25, 0.493], ["Sb", "4c", 0.4996, 0.25, 0.8057]]}}, "notes_on_the_results": {"notes": ["The relaxed crystal is itself among the listed phases, one from Alexandria.", "DFT often gives a metal weak moments that the real one lacks, so this one's may not be real."]}, "run_times": {"relaxation_and_ground_state": ["The learned potential PET-OMat, first guess at the structure, which DFT may not use (24 atoms): 9 s on 4 vCPUs (AMD EPYC).", "r²SCAN single point, 5 runs (24 atoms): from 28 s (84 k-points, light settings) to 3.1 min (96 k-points, spin-polarised, light settings) on 4 vCPUs, summing to 9.0 min.", "r²SCAN single point, 10 runs (spin-polarised): from 25 s (24 atoms, 84 k-points, light settings) to 2.4 min (48 atoms, 54 k-points, light settings) on 16 vCPUs (AMD EPYC), summing to 15 min.", "r²SCAN relaxation (24 atoms, 84 k-points, spin-polarised, 6 steps): 6.2 min on 4 vCPUs (Intel Xeon 6975P-C).", "r²SCAN relaxation (24 atoms, 84 k-points, spin-polarised, 5 steps): 6 s on one H100 GPU.", "r²SCAN single point (24 atoms, 84 k-points, spin-polarised, light settings): 11 min on 4 vCPUs (AMD EPYC).", "r²SCAN single point (24 atoms, 84 k-points, spin-polarised, light settings): 8.1 min on 16 vCPUs (AMD EPYC).", "r²SCAN single point with band energies (24 atoms, 192 k-points, bands at 159 k-points, spin-polarised): 2.7 min on 16 vCPUs (AMD EPYC).", "r²SCAN single point with density of states (24 atoms, 63 k-points, 504-point k-mesh for the density of states, spin-polarised): 5 s on one H100 GPU.", "r²SCAN+SOC single point with density of states (24 atoms, 63 k-points, 504-point k-mesh for the density of states): 73 s on one H100 GPU.", "r²SCAN+SOC single point with density of states (24 atoms, 63 k-points, 504-point k-mesh for the density of states): 21 min on 16 vCPUs (AMD EPYC).", "Together these used 14 vCPU-hours and 85 s of an H100."]}}